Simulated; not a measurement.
{"series": "MoBr*, on the clean faces of conductors", "what_changes": "the face", "about": "These values are gathered from the members' own records, and the series may have further members that aren't given here. A pair of members is compared in the methods that have both. The methods disagree on it if two put it in opposite orders, each by more than any stated margin, and it's otherwise too close to tell if one is within that margin. Signs are counted likewise. A percentage is null where the mean size is within the margin. Agreement between methods doesn't show that they're right.", "quantities": [{"quantity": "the energy of Mo(solid) + HBr(g) → MoBr* + 0.5 H2(g), in eV", "methods_and_checks": ["Plane-wave PAW DFT. rev-vdW-DF2 made the structures and vibrations, from starts that learned potentials proposed, and r²SCAN+rVV10, optB88-vdW and RPBE are single points on those structures. optB88-vdW is close kin to rev-vdW-DF2, so their agreement shows little, and RPBE has no dispersion, so it binds large fragments too weakly. A star marks what is adsorbed. Each fragment is alone in its cell on a clean face, where a film that grows is crowded and rough. Energies are electronic, with no zero-point energy unless they say so. Against 9 binding energies of H, O and small molecules on Ru, Rh and Ir, derived from measurements, the mean absolute error was 0.33 eV (29% of the mean size) in rev-vdW-DF2, 0.49 (43%) in r²SCAN+rVV10, 0.33 (29%) in optB88-vdW and 0.29 (25%) in RPBE. In rev-vdW-DF2, all of them were too strong. RPBE's error is mostly that of NH₃ and two alkanes, which it binds too weakly or not at all. In rev-vdW-DF2, 7 differences between them of over 0.2 eV (0.61 on average) were 25% off, and 100% had the right sign. So rev-vdW-DF2 missed our pass mark (0.2 eV and 25%, with differences under 50% off and 85% right in sign). Trends between faces are barely tested. No measured case had a halogen, a precursor or a large ligand, or was on Mo or a compound. In all 26 whole reactions that were checked against tabulated enthalpies (of metal halides, carbonyls and RuO₄), all four methods put the way from the gaseous precursor to the film too far uphill, by a mean 1.6 to 1.9 eV a molecule (47% to 57% of the mean size). Their spread doesn't show this error, and how it's shared among the steps is unknown."], "members": [{"member": "Mo(110)", "note": "In DFT 2 of its 5 starts didn't stay whole, and the lowest of those became Mo* + Br*, so this minimum may be a high and short-lived one, whose energy is no guide to how strongly the face binds it.", "rev-vdW-DF2": -0.94, "r²SCAN+rVV10": -1.05, "optB88-vdW": -1.08, "RPBE": -0.64}, {"member": "Mo(111)", "rev-vdW-DF2": -2.21, "r²SCAN+rVV10": -2.4, "optB88-vdW": -2.27, "RPBE": -1.91}, {"member": "Mo(321)", "note": "In DFT 4 of its 5 starts didn't stay whole, and the lowest of those became Mo* + Br*, so this minimum may be a high and short-lived one, whose energy is no guide to how strongly the face binds it.", "rev-vdW-DF2": -2.03, "r²SCAN+rVV10": -2.22, "optB88-vdW": -2.08, "RPBE": -1.65}, {"member": "Mo₃Si(110)", "rev-vdW-DF2": -0.91, "r²SCAN+rVV10": -0.95, "optB88-vdW": -0.99, "RPBE": -0.76}, {"member": "Mo₅Si₃(110)", "rev-vdW-DF2": -0.7, "r²SCAN+rVV10": -0.85, "optB88-vdW": -0.74, "RPBE": -0.34}, {"member": "hexagonal MoSi₂(10-11)", "rev-vdW-DF2": -1.11, "r²SCAN+rVV10": -1.33, "optB88-vdW": -1.21, "RPBE": -0.99}, {"member": "tetragonal MoSi₂(110)", "rev-vdW-DF2": -0.35, "r²SCAN+rVV10": -0.37, "optB88-vdW": -0.51, "RPBE": -0.24}, {"member": "tetragonal MoSi₂(112)", "rev-vdW-DF2": -1.55, "r²SCAN+rVV10": -1.74, "optB88-vdW": -1.61, "RPBE": -1.5}, {"member": "β-Mo₂N(001)", "rev-vdW-DF2": -0.44, "r²SCAN+rVV10": -0.51, "optB88-vdW": -0.58, "RPBE": -0.16}], "agreement": {"margin": 0.05, "all methods but RPBE": {"on_each_member's_sign": {"agree": 9, "disagree": 0}, "on_each_pair's_order": {"agree": 35, "disagree": 0, "too_close_to_tell": 1}}, "all methods": {"on_each_member's_sign": {"agree": 9, "disagree": 0}, "on_each_pair's_order": {"agree": 34, "disagree": 2}}, "r²SCAN+rVV10 against rev-vdW-DF2": {"on_each_member's_sign": {"agree": 9, "disagree": 0}, "on_each_pair's_order": {"agree": 35, "disagree": 0, "too_close_to_tell": 1}, "mean_difference": -0.131, "mean_absolute_difference_as_percent_of_the_mean_size": 11.5, "mean_absolute_difference_in_changes_between_members_as_percent_of_their_mean_size": 11.1}, "optB88-vdW against rev-vdW-DF2": {"on_each_member's_sign": {"agree": 9, "disagree": 0}, "on_each_pair's_order": {"agree": 35, "disagree": 0, "too_close_to_tell": 1}, "mean_difference": -0.0922, "mean_absolute_difference_as_percent_of_the_mean_size": 8.1, "mean_absolute_difference_in_changes_between_members_as_percent_of_their_mean_size": 6.7}, "RPBE against rev-vdW-DF2": {"on_each_member's_sign": {"agree": 9, "disagree": 0}, "on_each_pair's_order": {"agree": 34, "disagree": 1, "too_close_to_tell": 1}, "mean_difference": 0.228, "mean_absolute_difference_as_percent_of_the_mean_size": 20.0, "mean_absolute_difference_in_changes_between_members_as_percent_of_their_mean_size": 18.3}}}]}